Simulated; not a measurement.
{"formula": "Cr2Rh3Ir3", "space_group": "Pmmm", "property": "Bader charges", "method": {"name": "r²SCAN, with Bader's analysis of the density", "program": "our DFT code", "known_error": "In our tests on over 100 crystals, our DFT code's and VASP's mean charges of an element differed by 0.01 e in the median, and by about 0.3 e at most, in perchlorates, where our DFT code's match a calculation with all the electrons."}, "notes": ["Sites are numbered by element in the order of the structure's list, and are given only where an element's atoms differ by 0.05 e or more.", "A Bader charge is not an oxidation state: in a salt it's usually smaller, and in an alloy it also counts how the atoms share the space.", "Our own script averages the atoms' charges, and gives any maximum of the density on a bond between two like atoms of a non-metal or metalloid to those atoms.", "Electrons between the atoms, as in an electride, count as an atom's unless the density has a maximum there.", "The values leave out spin–orbit coupling.", "The remaining notes are on the crystal's structure and ground state.", "r²SCAN puts the magnetic metals Cr, Fe and Co too low in energy beside many of their compounds, so one that has been made can seem unstable, most of all where that element is among its competing phases.", "r²SCAN can give a metal moments that are too large, or that the real one lacks, and can choose the wrong order."], "structure": {"cell": {"a": 3.791, "b": 3.803, "c": 7.567}, "sites": [["Cr", "2q", 0, 0, 0.2502], ["Rh", "1e", 0, 0.5, 0], ["Rh", "2t", 0.5, 0.5, 0.2497], ["Ir", "1b", 0.5, 0, 0], ["Ir", "1d", 0.5, 0, 0.5], ["Ir", "1g", 0, 0.5, 0.5]], "relaxed_in": "r²SCAN", "starting_structure": "a calculated one from the Alexandria database"}, "values": {"mean_charges_e": {"Cr": 1.08, "Rh": -0.22, "Ir": -0.5}, "charges_of_unlike_sites_e": {"Ir1": -0.57, "Ir2": -0.47, "Ir3": -0.46}, "mean_basin_volumes_Å3": {"Cr": 9.1, "Rh": 14.1, "Ir": 16.1}}, "ground_state": {"method": "r²SCAN", "program": "our DFT code", "energy_above_hull_meV_per_atom": 2, "magnetic_order": "ferromagnetic"}, "run_times": {"this_property": ["Our DFT code, r²SCAN single point with Bader charges (8 atoms, 800 k-points, spin-polarised): 24 s on 16 vCPUs (AMD EPYC)."]}}